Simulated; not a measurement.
{"formula": "CsNi(SeO4)2", "space_group": "R-3", "property": "relaxed structure and formation energy", "method": {"name": "r²SCAN+U (U = 2.4 eV on Ni)", "program": "dft", "known_error": "On oxides and halides with a U in our tests, it missed measured formation enthalpies by 0.03 eV per atom and volumes by 1% on average. Its competing phases and elements may have used any of our builds. Put on one zero, their energies agreed within 0.13 meV per atom in nine of ten, but about one magnetic run in fifty ended in another state."}, "notes": ["A learned potential took the relaxation's first steps, and DFT finished it. No distortion of lower symmetry was looked for, except any that an order of spins or orbitals brings, so the crystal may be unstable against one.", "The hull is built from a list of measured and predicted phases of these elements, in the same method. Most of those were relaxed by a learned potential and then loosely by DFT, which in a few left the potential's cell as it was.", "The energies of the metals with a U, and of O₂, F₂ and Cl₂, each have a shift that is fitted to measured formation enthalpies.", "A label such as O1 counts that element's sites, in the structure's order.", "The formation energy is relative to bcc Cs, Ni's fitted energy, trigonal Se and O₂'s fitted energy.", "Our list of phases has no other structure of this formula, so none was compared.", "Its gap is called direct or indirect in the zone of the magnetic cell, which is twice as large as the crystal's primitive cell and folds its bands.", "In our tests on oxides, the gap in r²SCAN with a U missed measured ones by 0.5 eV on average, and was about as often too wide as too narrow.", "r²SCAN+U can choose the wrong magnetic order, or give one to a crystal that really has none."], "caution": "Some of these results are doubtful; see the notes after them.", "structure": {"cell": {"a": 4.912, "c": 27.463}, "sites": [["Cs", "3a", 0, 0, 0], ["Ni", "3b", 0, 0, 0.5], ["Se", "6c", 0, 0, 0.2272], ["O", "6c", 0, 0, 0.2862], ["O", "18f", 0.0013, 0.3577, 0.1243]], "relaxed_in": "r²SCAN+U (U = 2.4 eV on Ni)", "before_relaxation": {"source": "a calculated one from the Alexandria database", "space_group": "R-3", "cell": {"a": 5.042, "c": 27.685}, "sites": [["Cs", "3a", 0, 0, 0], ["Ni", "3b", 0, 0, 0.5], ["Se", "6c", 0, 0, 0.2278], ["O", "6c", 0, 0, 0.2875], ["O", "18f", 0.0001, 0.3638, 0.1242]]}}, "values": {"formation_energy_eV_per_atom": -1.036, "energy_above_hull_meV_per_atom": 57, "band_gap_eV": 0.81, "gap_is_direct": false, "least_direct_gap_eV": 0.87, "density_g_per_cm3": 4.15, "volume_Å3_per_atom": 15.94, "magnetic_order": "antiferromagnetic", "kind_of_order_is_decided_in_this_method": false, "net_moment_μB_per_formula_unit": 0.0, "dimensions_of_bonding": 3, "is_polar": false, "nearest_neighbours_Å": {"Se–O": 1.62, "Ni–O": 1.96, "Cs–O": 3.12}, "neighbours": {"Cs": "6 O at 3.12 Å [6 more O at 3.84 Å]", "Ni": "6 O at 1.96 Å [NiO₆ octahedron]", "Se": "4 O (1 at 1.62 and 3 at 1.66 Å) [SeO₄ tetrahedron]", "O1": "1 Se at 1.62 Å and 3 Cs at 3.12 Å", "O2": "1 Se at 1.66 Å and 1 Ni at 1.96 Å (Se–O–Ni 130°)"}, "lowest_mixture_of_other_formulas": [{"formula": "NiSeO4", "space_group": "Cmcm", "share_of_atoms": 0.5, "formation_energy_eV_per_atom": -0.986, "structure_is_from": "the Materials Project"}, {"formula": "Cs2Se2O7", "space_group": "C2/c", "share_of_atoms": 0.458, "formation_energy_eV_per_atom": -1.31, "structure_is_by_analogy": true}, {"formula": "O2", "share_of_atoms": 0.042}], "energy_above_that_mixture_meV_per_atom": 57}, "notes_on_the_results": {"notes": ["The lowest orders that were compared lie within 1 meV per magnetic atom of each other, so in this method the crystal would order only below about 10 K, if at all, unless other pairs of spins couple more strongly.", "Through its 6 O, Ni shares corners with 6 Se. Through its 4 O, Se shares corners with 3 Ni. That count leaves out Cs.", "The relaxed crystal is itself among the listed phases, one from Alexandria.", "The magnetic order is undecided, since the lowest states are too close to rank with confidence.", "A distortion to a lower symmetry strains the crystal by up to 2.5% and shifts atoms by up to 0.10 Å, which is averaged out in the structure that is given. Before that averaging, Ni has 6 O (4 at 1.90 and 2 at 2.09 Å).", "Occupations of the d shells' natural orbitals, out of 1 for each spin, with U = 2.4 eV on Ni: Ni, majority 1.00 × 2, 0.99 × 2, 0.63 and minority 1.00, 0.99 × 2, 0.30, 0.19.", "The electrons with a U may settle in several states, and this is the lowest that a search found in this cell."]}, "run_times": {"relaxation_and_ground_state": ["The learned potential PET-OMat, first guess at the structure, which DFT may not use (12 atoms): 9 s on 4 vCPUs (AMD EPYC).", "r²SCAN+U single point, 13 runs (12 atoms): from 7 s (64 k-points, spin-polarised, light settings) to 31 s (60 k-points, spin-polarised) on 4 vCPUs (Intel Xeon), summing to 3.5 min.", "r²SCAN+U single point, 34 runs (spin-polarised): from 5 s (12 atoms, 256 k-points, light settings) to 31 s (48 atoms, 64 k-points, light settings) on 16 vCPUs, summing to 6.8 min.", "r²SCAN+U search for the lowest filling of the orbitals, 3 runs (spin-polarised, light settings): from 23 s (24 atoms, 12 k-points) to 2.6 min (12 atoms, 18 k-points) on 4 vCPUs (Intel Xeon), summing to 3.8 min.", "r²SCAN+U relaxation, 7 runs (spin-polarised): from 15 s (12 atoms, 242 k-points, 7 steps) to 69 s (24 atoms, 54 k-points, 14 steps) on 16 vCPUs, summing to 4.1 min.", "r²SCAN+U single point (24 atoms, 64 k-points, spin-polarised, light settings): 17 s on 16 vCPUs (AMD EPYC).", "r²SCAN+U single point with band energies, 2 runs (24 atoms, 120 k-points, spin-polarised): 91 s (bands at 82 k-points) and 2.1 min (bands at 216 k-points) on 16 vCPUs (Intel Xeon).", "Together these used 4.4 vCPU-hours."]}}